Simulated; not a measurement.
{"material": "ScAu on α-Ga₂O₃(0001)", "family": "contacts to zinc oxide and gallium oxide", "design": {"semiconductor": "alpha-Ga2O3", "face": "(0001)", "contact": "ScAu"}, "name": "ScAu on α-Ga₂O₃(0001)", "semiconductor": "alpha-Ga2O3", "semiconductor_face": "(0001)", "contact": "ScAu", "contact_structure": "relaxed from COD 1510291", "contact_space_group": "Pm-3m", "spin": "none, so any magnetic order is left out", "terminating_element": null, "segregated_element": null, "method": "Periodic cells of alternating semiconductor and contact, each with two interfaces and its own orientation of the contact, which takes the strain. The learned potential PET-MAD chose each cell's endings and arrangement. Our DFT code then relaxed all but the semiconductor's middle in r²SCAN (PAW, 480 eV). A barrier joins r²SCAN's Fermi level to the bulk's HSE06 band edges through the electrostatic potential in that middle, with spin–orbit coupling in the valence edge. It and the interface energy are means of the cell's two interfaces. The interface energy is against the bulk semiconductor and the strained contact, whose strain energy is the learned potential's, at the chemical potentials given, which are in the middle of any range that is left free, and against the pure element for any added atoms. That with no reservoir has each cell at the potentials that favour it least, of those that the two crystals allow. A relaxation has settled once its forces are under 0.12 eV/Å and the next step promises under 0.03 eV, or once they are under 0.35 eV/Å and two steps have gained under 0.03 eV.", "check_against_measurements": {"summary": "This method failed its comparison with measurements on such contacts. Against published electron barriers of 28 contacts on ZnO and β-Ga₂O₃, it was 0.57 eV off (root mean square), and 0.28 eV too low on average. The difference between two contacts was 0.75 eV off, which is worse than the 0.25 eV of predicting none, as it makes barriers vary with the metal far more than measured ones do. Compounds and interface energies are unchecked. That comparison came before the search was made to favour stoichiometric faces, and a rerun of most of its cases was still worse than predicting none. The calculated gaps of ZnO and β-Ga₂O₃ are only 2.50 and 4.19 eV, against a measured 3.35 (as quoted in Allen's thesis, University of Canterbury, 2008) and 4.88 (as quoted by Mock et al., Physical Review B 96, 245205, 2017), so hole barriers are probably too low. So these values are this method's, and aren't known to be a real contact's.", "properties": {}}, "notes": ["every interface is clean and at 0 K; the search lets the outer 3 to 4 Å of each crystal mix, which for a reactive metal can take up most or all of the contact, as that may be only 11 Å thick", "the search is short and can miss the lowest arrangement, and the barriers have no image lowering or band bending", "the k-mesh is shifted to leave out the zone's centre, so states at a band's very edge aren't sampled; a negative barrier means that the Fermi level lies in the band, and its size is rough", "VASP supplied the band edges' small steps from the k-mesh to the true extrema, and the spin–orbit shift", "in choosing the cells, any more or less O than a stoichiometric face has was priced at whichever end of the semiconductor's range of chemical potentials favours it least"], "caution": "Some of these results are doubtful; see the notes after them.", "electron_barrier_eV": 0.16, "hole_barrier_eV": 4.46, "hse06_band_gap_eV": 4.62, "interface_energy_J_per_m2": -5.5, "interface_energy_with_no_reservoir_J_per_m2": -1.8, "values_are": "means over the cells", "cells_without_a_result": 0, "barrier_standard_error_eV": 0.63, "barrier_standard_error_is": "from the difference between a cell's two interfaces", "chemical_potentials_against_the_elements_eV": {"Ga": -2.59, "O": -1.72, "Sc": -0.88, "Au": -0.88}, "cells": [{"contact_face": "(111)", "contact_strains_percent": [4.1, 4.1], "area_angstrom2": 43.0, "formula": "Au12Ga38O67Sc15", "electron_barrier_eV": 0.16, "hole_barrier_eV": 4.46, "interface_energy_J_per_m2": -5.5, "rough_electron_barriers_at_the_semiconductors_upper_and_lower_faces_from_the_field_in_its_middle_eV": [-0.47, 0.79], "k_mesh": [6, 4, 1], "largest_force_eV_per_angstrom": 0.086, "relaxation_settled": true, "thickest_mixed_layer_angstrom": 3.5, "contact_atoms": 27, "contact_atoms_over_3.6_angstrom_from_the_semiconductors": 10, "structure_from_the_learned_potential": {"lattice_angstrom": [[4.984, 0.0, 0.0], [0.0, 8.633, 0.0], [1.966, 3.162, 37.227]], "species": ["Au", "Au", "Au", "O", "Au", "Sc", "Sc", "O", "Sc", "O", "O", "O", "O", "O", "Sc", "Ga", "Ga", "Ga", "O", "O", "O", "O", "O", "O", "Ga", "Ga", "Ga", "Ga", "O", "O", "O", "O", "O", "O", "Ga", "Ga", "Ga", "Ga", "O", "O", "O", "O", "O", "O", "Ga", "Ga", "Ga", "Ga", "O", "O", "O", "O", "O", "O", "Ga", "Ga", "Ga", "Ga", "O", "O", "O", "O", "O", "O", "Ga", "Ga", "Ga", "Ga", "O", "O", "O", "O", "O", "O", "Ga", "Ga", "Ga", "Ga", "O", "O", "O", "O", "O", "O", "Ga", "Ga", "Ga", "Ga", "O", "O", "O", "O", "O", "O", "Ga", "Ga", "Ga", "Ga", "O", "O", "O", "O", "O", "Ga", "Ga", "Ga", "Sc", "O", "O", "O", "O", "Sc", "O", "O", "Sc", "Sc", "O", "Sc", "Au", "Au", "Au", "Au", "Sc", "Sc", "Au", "Au", "Sc", "Sc", "Au", "Au", "Sc", "Sc"], "cartesian_positions_angstrom": [[0.215, 7.694, -16.039], [3.208, 3.85, -15.994], [0.781, 2.8, -15.14], [2.795, 0.283, -14.532], [0.261, 5.552, -14.237], [3.878, 1.499, -13.302], [1.778, 7.943, -13.01], [0.614, 0.832, -12.541], [2.056, 4.455, -12.267], [3.181, 8.683, -11.873], [3.159, 2.978, -12.394], [0.848, 7.022, -11.33], [3.105, 5.859, -11.281], [0.499, 4.047, -11.102], [4.826, 0.131, -10.782], [4.759, 5.68, -10.444], [2.292, 7.099, -9.91], [0.102, 3.025, -9.58], [4.099, 7.296, -9.305], [4.187, 1.446, -9.247], [1.514, 0.06, -9.184], [4.158, 4.533, -8.915], [1.798, 2.833, -8.946], [1.402, 5.749, -8.926], [2.465, 4.351, -8.064], [4.95, -0.009, -8.026], [2.437, 1.45, -7.818], [0.019, 5.706, -7.474], [3.372, 0.03, -6.902], [3.267, 2.978, -6.789], [3.242, 5.683, -6.758], [0.752, 1.296, -6.774], [0.701, 7.317, -6.735], [0.977, 4.298, -6.679], [-0.031, 2.838, -5.904], [2.493, 7.232, -5.915], [5.01, 0.006, -5.256], [2.477, 4.298, -5.265], [1.758, 8.506, -4.516], [4.217, 1.552, -4.513], [1.5, 2.854, -4.496], [4.217, 4.188, -4.5], [1.73, 5.895, -4.508], [4.005, 7.207, -4.524], [2.492, 1.439, -3.657], [0.0, 5.755, -3.657], [0.0, 2.878, -3.064], [2.492, 7.194, -3.064], [0.757, 4.445, -2.24], [3.249, 2.75, -2.24], [0.979, 1.439, -2.24], [3.249, 0.128, -2.24], [0.757, 7.066, -2.24], [3.471, 5.755, -2.24], [2.492, 4.316, -1.417], [0.0, 0.0, -1.417], [2.492, 1.439, -0.823], [0.0, 5.755, -0.823], [4.228, 1.311, 0.0], [1.736, 3.006, 0.0], [4.005, 4.316, 0.0], [1.736, 5.627, 0.0], [4.228, 7.322, 0.0], [1.513, 8.633, 0.0], [0.0, 2.878, 0.823], [2.492, 7.194, 0.823], [2.492, 4.316, 1.417], [4.984, 8.633, 1.417], [3.249, 5.884, 2.24], [0.757, 4.188, 2.24], [3.471, 2.878, 2.24], [0.757, 1.567, 2.24], [3.249, 8.505, 2.24], [0.979, 7.194, 2.24], [0.0, 5.755, 3.064], [2.492, 1.439, 3.064], [0.0, 2.878, 3.657], [2.492, 7.194, 3.657], [1.731, 2.742, 4.497], [4.222, 4.451, 4.514], [1.511, 5.774, 4.526], [4.222, 7.079, 4.522], [1.764, 0.114, 4.539], [4.008, 1.433, 4.534], [2.475, 4.312, 5.295], [5.006, 8.633, 5.278], [-0.026, 5.759, 5.886], [2.514, 1.444, 5.905], [3.242, 3.034, 6.721], [0.771, 1.338, 6.717], [0.997, 4.351, 6.754], [0.688, 7.33, 6.799], [3.267, 5.684, 6.803], [3.447, 8.618, 6.89], [0.003, 2.924, 7.529], [2.387, 7.196, 7.581], [2.533, 4.318, 8.147], [5.04, 8.77, 8.113], [4.3, 1.673, 8.906], [4.291, 4.208, 8.934], [1.888, 5.905, 9.034], [1.589, 2.914, 9.059], [1.655, 8.503, 9.082], [4.913, 5.93, 9.569], [2.606, 1.491, 9.808], [0.105, 3.08, 10.4], [2.516, 7.055, 10.761], [3.484, 0.094, 10.719], [0.641, 4.73, 11.232], [3.447, 2.728, 11.238], [0.996, 1.697, 11.493], [4.721, 0.201, 12.184], [1.255, 7.428, 12.446], [3.735, 6.897, 12.491], [2.365, 2.396, 12.778], [0.218, 5.614, 12.908], [3.271, 0.762, 13.522], [2.578, 7.57, 14.06], [2.768, 4.673, 14.224], [0.213, 3.501, 15.092], [0.014, 6.795, 15.772], [2.564, 2.104, 15.896], [0.048, 0.896, 16.513], [2.436, 5.143, 16.767], [2.511, 7.986, 17.292], [-0.109, 3.891, 18.002], [2.491, 2.282, 18.542], [0.001, 6.692, 18.538], [0.056, 0.894, 19.296], [2.268, 4.968, 19.492], [-0.302, 3.857, 20.829], [2.625, 8.126, 20.37]]}, "structure_relaxed_in_r2scan": {"lattice_angstrom": [[4.984, 0.0, 0.0], [0.0, 8.633, 0.0], [1.67, 3.256, 36.911]], "species": ["Au", "Au", "Au", "O", "Au", "Sc", "Sc", "O", "Sc", "O", "O", "O", "O", "O", "Sc", "Ga", "Ga", "Ga", "O", "O", "O", "O", "O", "O", "Ga", "Ga", "Ga", "Ga", "O", "O", "O", "O", "O", "O", "Ga", "Ga", "Ga", "Ga", "O", "O", "O", "O", "O", "O", "Ga", "Ga", "Ga", "Ga", "O", "O", "O", "O", "O", "O", "Ga", "Ga", "Ga", "Ga", "O", "O", "O", "O", "O", "O", "Ga", "Ga", "Ga", "Ga", "O", "O", "O", "O", "O", "O", "Ga", "Ga", "Ga", "Ga", "O", "O", "O", "O", "O", "O", "Ga", "Ga", "Ga", "Ga", "O", "O", "O", "O", "O", "O", "Ga", "Ga", "Ga", "Ga", "O", "O", "O", "O", "O", "Ga", "Ga", "Ga", "Sc", "O", "O", "O", "O", "Sc", "O", "O", "Sc", "Sc", "O", "Sc", "Au", "Au", "Au", "Au", "Sc", "Sc", "Au", "Au", "Sc", "Sc", "Au", "Au", "Sc", "Sc"], "cartesian_positions_angstrom": [[0.396, 7.686, -15.82], [3.696, 3.936, -15.778], [1.3, 2.851, -15.127], [3.078, 0.327, -14.323], [0.555, 5.528, -14.114], [4.185, 1.838, -13.548], [1.862, 7.998, -12.958], [0.54, 0.775, -12.526], [2.158, 4.239, -12.144], [3.035, 8.307, -11.42], [3.192, 2.67, -12.191], [0.798, 6.988, -11.29], [3.11, 5.645, -11.146], [0.511, 3.954, -11.062], [4.793, 0.106, -10.786], [4.811, 5.625, -10.413], [2.352, 7.125, -9.987], [0.084, 2.968, -9.541], [4.14, 7.185, -9.128], [4.168, 1.397, -9.169], [1.536, 0.044, -9.081], [4.179, 4.468, -8.855], [1.783, 2.813, -8.895], [1.433, 5.752, -8.914], [2.455, 4.354, -8.071], [4.96, -0.046, -8.004], [2.441, 1.4, -7.833], [0.006, 5.737, -7.529], [3.399, 0.031, -6.813], [3.248, 2.97, -6.736], [3.248, 5.661, -6.709], [0.754, 1.287, -6.723], [0.707, 7.302, -6.671], [0.966, 4.323, -6.652], [-0.026, 2.849, -5.917], [2.49, 7.218, -5.911], [5.001, 0.013, -5.264], [2.484, 4.294, -5.29], [1.747, 8.501, -4.475], [4.225, 1.556, -4.47], [1.502, 2.863, -4.463], [4.213, 4.185, -4.461], [1.739, 5.886, -4.466], [4.003, 7.214, -4.478], [2.492, 1.439, -3.657], [0.0, 5.755, -3.657], [0.0, 2.878, -3.064], [2.492, 7.194, -3.064], [0.757, 4.445, -2.24], [3.249, 2.75, -2.24], [0.979, 1.439, -2.24], [3.249, 0.128, -2.24], [0.757, 7.066, -2.24], [3.471, 5.755, -2.24], [2.492, 4.316, -1.417], [0.0, 0.0, -1.417], [2.492, 1.439, -0.823], [0.0, 5.755, -0.823], [4.228, 1.311, 0.0], [1.736, 3.006, 0.0], [4.005, 4.316, 0.0], [1.736, 5.627, 0.0], [4.228, 7.322, 0.0], [1.513, 8.633, 0.0], [0.0, 2.878, 0.823], [2.492, 7.194, 0.823], [2.492, 4.316, 1.417], [4.984, 8.633, 1.417], [3.249, 5.884, 2.24], [0.757, 4.188, 2.24], [3.471, 2.878, 2.24], [0.757, 1.567, 2.24], [3.249, 8.505, 2.24], [0.979, 7.194, 2.24], [0.0, 5.755, 3.064], [2.492, 1.439, 3.064], [0.0, 2.878, 3.657], [2.492, 7.194, 3.657], [1.732, 2.744, 4.473], [4.221, 4.452, 4.482], [1.51, 5.765, 4.488], [4.228, 7.077, 4.493], [1.754, 0.117, 4.506], [4.006, 1.43, 4.507], [2.477, 4.314, 5.298], [5.002, 8.632, 5.311], [-0.024, 5.754, 5.886], [2.514, 1.439, 5.912], [3.25, 3.032, 6.68], [0.773, 1.316, 6.697], [0.992, 4.337, 6.713], [0.708, 7.319, 6.755], [3.25, 5.684, 6.742], [3.473, 8.602, 6.815], [0.013, 2.896, 7.535], [2.399, 7.215, 7.575], [2.532, 4.324, 8.13], [5.013, 8.724, 8.17], [4.261, 1.66, 8.854], [4.282, 4.231, 8.871], [1.905, 5.924, 8.997], [1.555, 2.932, 8.999], [1.699, 8.525, 9.018], [4.969, 5.915, 9.516], [2.578, 1.531, 9.846], [0.075, 3.112, 10.405], [2.544, 7.108, 10.771], [3.5, 0.142, 10.72], [0.549, 4.83, 11.114], [3.394, 2.79, 11.167], [0.998, 1.709, 11.387], [4.745, 0.194, 12.217], [1.283, 7.418, 12.349], [3.769, 6.92, 12.396], [2.348, 2.417, 12.777], [0.236, 5.65, 12.916], [3.228, 0.773, 13.452], [2.579, 7.586, 14.043], [2.862, 4.688, 14.183], [0.263, 3.388, 14.909], [-0.047, 6.761, 15.633], [2.577, 2.065, 15.812], [0.043, 0.822, 16.338], [2.348, 5.212, 16.709], [2.513, 8.0, 17.322], [-0.238, 4.004, 17.775], [2.482, 2.32, 18.406], [0.005, 6.709, 18.46], [0.117, 0.912, 19.115], [2.067, 4.839, 19.471], [-0.418, 3.721, 20.653], [2.76, 8.326, 20.21]]}}], "notes_on_the_results": {"notes": ["in cell 1 one or more of the contact's atoms have at least four O neighbours, as in their oxide, which the mixed layer's thickness can miss; the barrier is that of this reacted interface", "in cell 1 the two interfaces together hold much more O than the semiconductor's formula gives, as the search could add and remove atoms; a real contact with less O to draw on could have another barrier", "at electron barriers under 0.27 eV the Fermi level is inside r²SCAN's own conduction band, whose electrons may hold the barrier up", "in its cell the two crystals have mixed, so the interface isn't abrupt: the barrier there is that of the mixed layer found, and not of the contact's own crystal and face, and the interface energy includes the heat of that reaction, as far as this thin cell and short search let it go", "the search could add or remove atoms at the chemical potentials given, as if from a reservoir, and the interface energy includes what that gained; had the two crystals been their only source, with pure elements left over, the same cells would give −1.80 J/m², or less if those elements reacted in turn"]}, "run_times": ["structure search with the learned potential PET-MAD, 2 runs (125 to 132 atoms): 538 to 1,039 s each on 16 vCPUs (AMD EPYC).", "r²SCAN relaxation in our DFT code (132 atoms): 439 s on 16 vCPUs (AMD EPYC).", "r²SCAN single point in our DFT code (132 atoms): 409 s on 16 vCPUs (AMD EPYC)."]}